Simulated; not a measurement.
{"formula": "Ti5AgSn3", "space_group": "P6_3/mcm", "property": "plasma frequency and Fermi velocity", "method": {"name": "r²SCAN", "program": "The DFT code and BoltzTraP2 26.3.1", "known_error": "In our tests on 28 metals, its plasma frequencies missed the measured ones by 13% in the median and were mostly too high, most of all in the magnets Fe and FeSn, at 1.7 and 2.6 times the measured."}, "notes": ["BoltzTraP2 interpolated the bands from 2304 irreducible k-points. The sums over the Fermi surface are at 300 K, without spin–orbit coupling. The plasma frequency is Drude's, unscreened. All electrons are taken to have one mean free path λ, which isn't calculated. Correlations that make electrons heavier are left out.", "These are the figures of the magnetic order that is given, and can change much with that order.", "The remaining notes are on the crystal's structure and ground state.", "r²SCAN can give a metal moments that are too large, or that the real one lacks, and can choose the wrong order."], "caution": "The crystal's structure or ground state is in some doubt; see the notes after the results.", "structure": {"cell": {"a": 8.264, "c": 5.633}, "sites": [["Ti", "4d", "1/3", "2/3", 0], ["Ti", "6g", 0.289, 0, 0.25], ["Ag", "2b", 0, 0, 0], ["Sn", "6g", 0.6256, 0, 0.25]], "relaxed_in": "r²SCAN", "starting_structure": "a calculated one from the Materials Project"}, "values": {"plasma_frequency_eV": 2.4, "rms_fermi_velocity_1e5_m_per_s": 2.56, "resistivity_times_mean_free_path_1e-16_ohm_m2": 23.6, "lowest_plasma_frequency_eV": 1.62, "highest_plasma_frequency_eV": 3.46, "resistivity_times_mean_free_path_along_best_axis_1e-16_ohm_m2": 11.9, "resistivity_times_mean_free_path_along_worst_axis_1e-16_ohm_m2": 46.7, "spin_polarisation_of_current_percent": 1}, "ground_state": {"method": "r²SCAN", "program": "dft", "energy_above_hull_meV_per_atom": 19, "magnetic_order": "ferromagnetic", "kind_of_order_is_decided_in_this_method": false}, "notes_on_the_results": {"notes": ["The plasma frequency is 1.62 eV in the ab plane and 3.46 along c, with a root mean square of 2.40.", "The resistivity times λ is 46.7 × 10⁻¹⁶ Ω m² in the ab plane and 11.9 along c, with a harmonic mean of 23.6.", "The mean plasma frequency is 1.70 eV for the majority spin and 1.69 eV for the minority spin, which add in squares. In these sums the two spins have 0.30 and 0.32 states per eV and atom, with root-mean-square velocities of 2.61 and 2.52 × 10⁵ m/s. With one relaxation time, the current's spin polarisation is 1%, in favour of the majority spin.", "The remaining notes are on the crystal's structure and ground state.", "The magnetic order is undecided, since the lowest states are too close to rank with confidence."]}, "run_times": {"this_property": ["r²SCAN single point with band energies, 15 runs (18 atoms, 360 k-points, spin-polarised): from 45 s (bands at 35 k-points) to 4.7 min (bands at 320 k-points) on 16 vCPUs, summing to 28 min.", "BoltzTraP2, band interpolation and Boltzmann transport, 6 runs (18 atoms, 21 bands): from 4 s (35 irreducible k-points) to 70 s (2,304 irreducible k-points) on 4 vCPUs, summing to 1.7 min.", "Together these used 7.5 vCPU-hours."]}}